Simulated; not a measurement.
{"defect": "a vacancy of O", "passivant": "H", "place": "0.8 Å into the monoclinic HfO₂ from interface 2, monoclinic HfO₂(001) over amorphous SiO₂", "stack": "monoclinic HfO₂(001) on amorphous SiO₂", "series": ["the passivants of one O vacancy (at O131, a vacancy of O) in a stack of monoclinic HfO₂(001) on amorphous SiO₂, by the passivant"], "model": "The clean cell has 267 atoms and is 11.5 × 11.6 Å in the plane. It repeats 13 Å of monoclinic HfO₂ and 14 Å of amorphous SiO₂, with no vacuum. The periodic stack has 13 Å of monoclinic HfO₂(001), at its own lattice, and 14 Å of amorphous SiO₂, with two abrupt interfaces and no hydrogen. The glass was melted and quenched between the crystal's faces, with springs to keep the crystal whole, on the learned potential NEP89, and then annealed on the learned potential PET-MAD, while a restraint kept the layers from polarising along the normal. This one was chosen from 8 that r²SCAN relaxed, by their energies, gaps, built-in fields and odd coordinations. r²SCAN aged it by keeping whichever of 377 local disturbances lowered it, and relaxed its atoms and its period. It is one model of many possible local structures.", "method": "Plane-wave PAW DFT in our DFT code, with waves that fade out about a cutoff of 510 eV and end at 561, the one k-point (¼, ¼, ¼) and 0.01 eV of Gaussian smearing. The meta-GGA r²SCAN and the screened hybrid HSE06 each relaxed all the atoms, at a fixed lattice. The learned potential PET-MAD, which knows no charge, relaxed 34 starts of the bare defect and 40 with the passivant, and proposed their forms. Rough neutral single points, and then the relaxed states' orbitals, suggested which charges could be stable with the Fermi level between about -0.6 and 6.9 eV on HSE06's scale below. No charge past ±4 was tried, nor past ±2 in a cell that differs from the clean one only by an O atom or an added H. r²SCAN relaxed the likeliest forms, and any that were built by rule, with the charge +2, +1, 0, −1 or −2 when bare and +3, +2, +1, 0 or −1 with the passivant. In each charge that the bare defect or the passivated one held, it also relaxed any new form among the lowest two that another learned potential found from those forms and 32 or more distortions. For the bare and the passivated defect that search had two rounds, whose starts and forms are counted together, repeats included. The second had more and other distortions, and handed up to twice as many forms to r²SCAN. Since the first binding energies suggested that the two cells had settled differently, each was then also started from the other's stable states, with the passivant taken out or put in as ions. HSE06 relaxed the lowest of them, and further starts. Each charge's lowest state was then solved again with a free spin and a search for lower electronic states. A charge counts only if it stays at the defect, and its periodic images are removed by this study's own solution of Komsa and Pasquarello's model for layered dielectrics. The single points are only of the charges that HSE06 holds. So small a cell can't show a shallow level. A layer's band edges are calculated apart, in the same functional on a k-mesh, and lined up by the potential at its inner atoms. They are the bulk material's, and lack a thin layer's confinement, though a monolayer's are those of the lone sheet. A crystal's have r²SCAN's shift from spin–orbit coupling, which nothing else has, and a glass's lie in the tails of its bands. No energy has vibrations or temperature.", "known_errors": "Against 10 measured activation energies of H₂'s reaction with dangling bonds and of the H's loss, with zero-point terms, HSE06 was 0.35 eV off on average (16% of their size). That missed our marks, but beat predicting no change between like cases. The others' mean misses were: HISS 0.36 eV (17%), r²SCAN 0.39 eV (18%). At the Si and Ge of a channel, its barriers counted from H₂ in the gas were on average 0.33 eV too low (21%), and its energies to free an H atom 0.48 eV too high (18%). Some of the measured barriers count from H₂ dissolved in the oxide, which could move that first error by 0.1 eV (6%) either way. Those are all in Si, SiGe, SiC or SiO₂, and no other material's, passivant's or step's energy was checked. r²SCAN's anharmonic X–H stretches were on average 2.6% from 12 measured ones, some of them on free surfaces. That failed our check, as it did no better between like cases than predicting no change. Against 10 measured levels of dangling bonds at Si and SiC under SiO₂, HSE06 was 0.58 eV off on average (28% of the gap). That failed our check, as it did no better between like cases than predicting no change. On Si its +1/0 levels were on average 0.31 eV too low (28%), and its 0/−1 levels 0.13 eV too high (12%). On SiC those of a C adatom over a second-layer C, which may not be the measured centre, were 2.01 eV too high (62%). Against 46 measured levels of main-group defects in bulk crystals, placed in the middle of such stacks' channels, HSE06 gave a value for 43, and was 0.13 eV off on average (7% of the gap). That missed our marks, but beat predicting no change between like cases. Against 24 measured levels of transition metals placed likewise, HSE06 was 0.18 eV off on average (13% of the gap). That passed our check. Against 9 measured levels in insulators, which are less surely assigned, HSE06 gave a value for 7, and was 0.54 eV off on average (8% of the insulator's calculated gap), mostly too low. That missed our marks, but beat predicting no change between like cases. Against 36 measured valence offsets at insulators, HSE06 was 0.73 eV off on average (36% of their size), mostly too low. That missed our marks, but beat predicting no change between like cases. HSE06's isotropic hyperfine couplings were a median of 22% from 9 measured ones. That missed our marks, but beat predicting no change between like cases. This stack's HSE06 barrier for holes from monoclinic HfO₂ into amorphous SiO₂, as a mean over its interfaces, is 0.44 eV (43%) under the median of 2 laboratories' measurements. A 4×4 k-mesh moved r²SCAN's formation energies of seven defects by up to 0.03 eV (about 1%) in a stack on Si that is 12 Å wide, and a Si vacancy's by 0.18 eV (about 5%) in one of 11 Å. The search for forms had one round unless the method says two, and it can miss a lower one, above all in a glass. After one round, a harder search put some charge over 0.1 eV lower in r²SCAN in 18 of 70 random defects, by 0.55 eV on average (19% of those formation energies) and up to 1.3. After two, a third round did so in 8 of 50 others, by 0.47 eV on average (23% of those formation energies) and up to 1.0. A state with fewer than two unpaired electrons had our DFT code's light search for lower electronic states, and its standard one lowered none of 180 such states. In 139 defects, VASP's r²SCAN levels on the same structures differed by 0.02 eV on average (0.8% of the first layer's HSE06 gap). In 73 cases drawn at random, a wider search from another seed found a passivated form over 0.1 eV lower in r²SCAN for 21, by up to 3.44 eV (74% of its binding energy). In 69 cases, VASP's r²SCAN binding energy on the same structures differed by 0.03 eV on average (0.5%).", "notes": ["In HSE06's charge +3 the passivant has left the vacancy's neighbours, and bonds only to O143. The vacancy has itself moved or spread, so that charge's energies and levels include a rearrangement.", "In HSE06's charge +2 the passivant has left the vacancy's neighbours, and bonds only to O143. The vacancy has itself moved or spread, so that charge's energies and levels include a rearrangement.", "This site's other passivants may count from the higher form, so their energies needn't compare with these.", "The lone interstitial: In HSE06's charge +1 it brings the new bond O88–H268. In HSE06's charge −1 it brings the new bonds Hf23–H268, Hf33–H268 and Hf38–H268.", "Where a charge has rebonded, that goes into its binding and reaction energies too.", "Bare: In HSE06 the search found a lower electronic state for charge −2, whose energy is given without a relaxation of its own.", "Bare: In r²SCAN the search found a lower electronic state for charge −2, whose energy is given without a relaxation of its own.", "Bare: In HSE06's charge +2 and +1 the form given has rebonded, so that the defect left the site at which it was made, or spread into the glass. A level to a charge that stayed includes that rearrangement, which needn't be undone when the carrier returns.", "Bare: At a level outside the gap of monoclinic HfO₂, one of the two charges would in time give its carrier to those bands. It stays at the defect here, since this thin cell's gap is wider or its own atoms hold it.", "With the passivant: In HSE06 these atoms have left their sites in the clean stack, by up to 2.1 Å: in charge +3 and +2, O143; in charge −1, H268. The energies and levels of such a charge include that rearrangement.", "With the passivant: In charge +3 the atoms ended in different forms in HSE06 and r²SCAN, so part of their difference is one of structure.", "With the passivant: In charge +3 it lies 0.5 Å into the amorphous SiO₂ from interface 2, monoclinic HfO₂(001) over amorphous SiO₂."], "conventions": "Edges, levels and orbitals count from each functional's own valence edge of monoclinic HfO₂, where that layer comes nearest to the bare defect, though a lone interstitial inside that layer counts from the edge at its own place. A built-in field makes that edge vary with depth, which moves any energy that changes the charge. A binding energy is what it takes to remove the passivant, and a reaction energy is negative where passivation gives energy off. An energy at an edge or at mid-gap has the Fermi level there in monoclinic HfO₂, and each defect in its lowest held charge. Atoms keep their numbers in the clean stack, added ones follow those, and z runs across the layers. Each near atom is at its periodic image nearest the defect, so a bond may cross the cell's edge. An IAO charge is an atom's charge in our DFT code's intrinsic atomic orbitals.", "band_edges_eV": {"HSE06": {"monoclinic HfO₂": {"valence": 0.0, "conduction": 5.68}, "amorphous SiO₂": {"valence": -0.61, "conduction": 6.86}}, "HISS": {"monoclinic HfO₂": {"valence": 0.0, "conduction": 6.51}, "amorphous SiO₂": {"valence": -0.67, "conduction": 7.87}}, "TASK": {"monoclinic HfO₂": {"valence": 0.0, "conduction": 5.51}, "amorphous SiO₂": {"valence": -0.54, "conduction": 7.95}}, "r²SCAN": {"monoclinic HfO₂": {"valence": 0.0, "conduction": 4.58}, "amorphous SiO₂": {"valence": -0.5, "conduction": 5.86}}, "G₀W₀ from HSE06, in the bulk crystal, on HSE06's scale, with no like correction to the defect's levels": {"known_error": "G₀W₀'s edges aren't shown to be better than the hybrids'. It has no vertex terms or vibrations, its gap of Si is 1.41 eV, or 26% over the 1.12 measured at room temperature, and a start from r²SCAN made seven crystals' gaps 6 to 15% narrower.", "monoclinic HfO₂": {"valence": -0.84, "conduction": 5.76}}}, "binding_energy_eV": {"against a free H atom": {"with both in charge +2": {"HSE06": 1.37, "HISS": 1.47, "r²SCAN": 1.38}, "with both in charge +1": {"HSE06": 3.73, "HISS": 3.86, "r²SCAN": 3.76}, "with both in charge 0": {"HSE06": 3.05, "HISS": 3.15, "r²SCAN": 3.21}, "with both in charge −1": {"HSE06": 3.44, "HISS": 3.55, "r²SCAN": 3.47}, "at the valence edge": {"r²SCAN": 4.45}, "at the conduction edge": {"HSE06": 3.44, "HISS": 3.55, "r²SCAN": 3.47}}, "against interstitial H, as found at one place 4.7 Å into the monoclinic HfO₂": {"at the valence edge, where HSE06 gives that the charge +1": {"HSE06": 0.3}, "at mid-gap, where HSE06 gives that the charge +1": {"HSE06": 0.3}, "at the conduction edge, where HSE06 gives that the charge −1": {"HSE06": 0.91, "r²SCAN": 1.17}}}, "effect on the gap of monoclinic HfO₂": {"bare, it has a deep level in the gap, with a charge that has rebonded; with the passivant, it has a deep level in the gap, but in charge +3 the passivant has left the vacancy": ["HSE06", "HISS", "TASK", "r²SCAN"]}, "lowest_held_charges_as_the_Fermi_level_rises_through_that_gap": {"bare": {"HSE06": ["+2", "0", "−1"], "HISS": ["+2", "0", "−1"], "TASK": ["+2", "0", "−1"], "r²SCAN": ["+2", "0", "−1"]}, "passivated": {"HSE06": ["+3", "+1", "0", "−1"], "HISS": ["+3", "+1", "0", "−1"], "TASK": ["+3", "+1", "0", "−1"], "r²SCAN": ["+3", "+1", "0", "−1"]}}, "charge_transition_levels_eV": {"bare": {"+2/+1, which are never the lowest together in HSE06": {"HSE06": 4.54, "HISS": 5.16, "TASK": 4.14, "r²SCAN": 3.73}, "+2/0": {"HSE06": 4.39, "HISS": 5.01, "TASK": 4.1, "r²SCAN": 3.65}, "+1/0, which are never the lowest together in HSE06": {"HSE06": 4.25, "HISS": 4.87, "TASK": 4.07, "r²SCAN": 3.57}, "0/−1": {"HSE06": 5.42, "HISS": 6.12, "TASK": 5.03, "r²SCAN": 4.57}, "−1/−2": {"HSE06": 5.91, "HISS": 6.71, "TASK": 5.53, "r²SCAN": 5.06}}, "passivated": {"+3/+2, which are never the lowest together in HSE06": {"HSE06": 3.85, "HISS": 4.43, "TASK": 3.28, "r²SCAN": 3.07}, "+3/+1": {"HSE06": 3.01, "HISS": 3.6, "TASK": 2.25, "r²SCAN": 2.21}, "+2/+1, which are never the lowest together in HSE06": {"HSE06": 2.17, "HISS": 2.77, "TASK": 1.23, "r²SCAN": 1.35}, "+1/0": {"HSE06": 4.93, "HISS": 5.57, "TASK": 4.62, "r²SCAN": 4.12}, "0/−1": {"HSE06": 5.03, "HISS": 5.72, "TASK": 4.77, "r²SCAN": 4.3}}}, "agreement_of_the_functionals": {"spread_of_the_binding_energy_at_mid-gap": "0.31 eV, or 13% of HSE06's binding energy", "all_give_the_reaction_with_the_elements_one_sign": false}, "bare_at_mid-gap_in_HSE06": [{"charge": "+2", "net_spin_moment_mu_B": 0, "atoms": [{"atom": "Hf7", "bonds_angstrom": {"O143": 1.948, "O125": 2.038, "O99": 2.052, "O103": 2.119, "O258": 2.158, "O119": 2.206}, "iao_charge": 1.51, "iao_charge_in_the_clean_stack": 1.5}, {"atom": "Hf4", "bonds_angstrom": {"O203": 1.963, "O126": 2.017, "O137": 2.087, "O120": 2.124, "O209": 2.184, "O101": 2.259}, "iao_charge": 1.62, "iao_charge_in_the_clean_stack": 1.6}, {"atom": "Hf3", "bonds_angstrom": {"O204": 1.945, "O125": 1.976, "O207": 1.987, "O243": 2.186, "O113": 2.377, "O107": 2.679}, "iao_charge": 1.64, "iao_charge_in_the_clean_stack": 1.65}, {"atom": "O234", "bonds_angstrom": {"Si164": 1.648, "Hf8": 2.128, "Hf2": 2.357}, "bond_angles_degrees": [97.5, 116.2, 144.9], "iao_charge": -0.87, "iao_charge_in_the_clean_stack": -0.87}, {"atom": "Hf8", "bonds_angstrom": {"O126": 2.012, "O95": 2.04, "O113": 2.055, "O102": 2.116, "O234": 2.128, "O212": 2.133}, "iao_charge": 1.56, "iao_charge_in_the_clean_stack": 1.6}, {"atom": "O143", "bonds_angstrom": {"Hf7": 1.948, "Hf2": 2.019}, "bond_angles_degrees": [108.3], "iao_charge": -0.75, "iao_charge_in_the_clean_stack": -0.7}], "distances_across_the_defect_angstrom": {"Hf7–Hf4": 3.98}, "new_bonds_angstrom": {"Hf2–O234": 2.36, "Hf7–O143": 1.95}, "broken_bonds_angstrom": {"Hf3–O234": 3.96, "Hf8–O143": 3.64}, "largest_move_of_a_host_atom_angstrom": {"within 5 Å": 2.08, "beyond": 1.16}, "localised_orbitals": [{"eV": 5.2, "spin": "both", "filling": 0.0, "share_on_the_near_atoms": 0.53, "largest_shares": {"Hf4": 0.18, "Hf7": 0.12, "Hf10": 0.07, "Hf2": 0.04}}], "included_correction_for_periodic_images_eV": 0.22}], "passivated_in_HSE06": [{"charge": "+3", "net_spin_moment_mu_B": 0, "atoms": [{"atom": "H268", "bonds_angstrom": {"O143": 0.967}, "iao_charge": 0.41}, {"atom": "Hf8", "bonds_angstrom": {"O95": 2.042, "O126": 2.056, "O113": 2.097, "O212": 2.174, "O234": 2.175, "O102": 2.21}, "iao_charge": 1.63, "iao_charge_in_the_clean_stack": 1.6}, {"atom": "O143", "bonds_angstrom": {"H268": 0.967, "Hf7": 2.166, "Hf2": 2.171}, "bond_angles_degrees": [104.5, 125.0, 127.9], "iao_charge": -0.78, "iao_charge_in_the_clean_stack": -0.7}], "new_bonds_angstrom": {"Hf2–O96": 2.21, "Hf7–O143": 2.17, "O139–Si180": 1.97, "O143–H268": 0.97}, "broken_bonds_angstrom": {"Hf8–O143": 3.85}, "largest_move_of_a_host_atom_angstrom": {"within 5 Å": 1.98, "beyond": 0.39}, "localised_orbitals": [{"eV": 4.51, "spin": "both", "filling": 0.0, "share_on_the_near_atoms": 0.53, "largest_shares": {"Hf2": 0.32, "Hf10": 0.09}}], "included_correction_for_periodic_images_eV": 0.4, "near_atoms_angstrom": {"O203": [-1.18, -0.83, -1.31], "Hf7": [1.75, 0.62, 0.71], "O143": [1.71, -1.23, -0.41], "Hf4": [-2.11, -0.39, 0.35], "O99": [0.15, 2.23], "H268": [1.38, -1.32, -1.32], "O125": [0.61, 2.27, 0.84], "O120": [-2.0, 1.14, 1.72], "O209": [-2.5, 1.42, -0.72], "O126": [-1.61, -2.3, 0.99], "O119": [2.58, -0.99, 1.84], "O258": [2.86, 1.55, -0.9], "Hf13": [-0.35, 2.04, 2.82], "O207": [0.82, 2.98, -1.8], "O102": [1.12, -3.18, 1.72], "Hf18": [1.06, -1.57, 3.33], "Si173": [2.17, 2.27, -2.31], "Hf2": [3.06, -2.55, 0.66], "Hf8": [-0.63, -4.08, 0.71], "O95": [-1.77, -4.42, 2.37], "O234": [0.26, -5.26, -0.89], "O212": [-4.9, -0.28], "O113": [0.33, 5.78, 1.62]}}, {"charge": "+2", "net_spin_moment_mu_B": 1, "atoms": [{"atom": "H268", "bonds_angstrom": {"O143": 0.971}, "iao_charge": 0.4}, {"atom": "Hf2", "bonds_angstrom": {"O123": 1.988, "O119": 2.068, "O102": 2.138, "O193": 2.179, "O143": 2.236}, "iao_charge": 1.4, "iao_charge_in_the_clean_stack": 1.58}, {"atom": "Hf8", "bonds_angstrom": {"O126": 2.072, "O113": 2.092, "O95": 2.093, "O234": 2.171, "O212": 2.202, "O102": 2.224}, "iao_charge": 1.5, "iao_charge_in_the_clean_stack": 1.6}, {"atom": "O143", "bonds_angstrom": {"H268": 0.971, "Hf7": 2.068, "Hf2": 2.236}, "bond_angles_degrees": [105.9, 124.2, 129.8], "iao_charge": -0.77, "iao_charge_in_the_clean_stack": -0.7}], "new_bonds_angstrom": {"Hf7–O143": 2.07, "O143–H268": 0.97}, "broken_bonds_angstrom": {"Hf8–O143": 3.76}, "largest_move_of_a_host_atom_angstrom": {"within 5 Å": 2.14, "beyond": 0.26}, "hirshfeld_spins": {"Hf2": 0.52, "Hf8": 0.23}, "hyperfine_couplings_MHz": [{"atom": "Hf2", "isotope": "Hf-177", "isotropic": 362.6, "principal_values": [349.3, 353.1, 385.3]}, {"atom": "Hf8", "isotope": "Hf-177", "isotropic": 88.5, "principal_values": [77.7, 83.8, 104.1]}, {"atom": "O234", "isotope": "O-17", "isotropic": -14.5, "principal_values": [-21.2, -11.1, -11.1]}, {"atom": "O143", "isotope": "O-17", "isotropic": -13.3, "principal_values": [-18.5, -10.8, -10.4]}], "localised_orbitals": [{"eV": 2.79, "spin": "up", "filling": 1.0, "share_on_the_near_atoms": 0.66, "largest_shares": {"Hf8": 0.17}}, {"eV": 4.97, "spin": "down", "filling": 0.0, "share_on_the_near_atoms": 0.55, "largest_shares": {"Hf2": 0.28, "Hf8": 0.16}}], "included_correction_for_periodic_images_eV": 0.23}, {"charge": "+1", "net_spin_moment_mu_B": 0, "atoms": [{"atom": "H268", "bonds_angstrom": {"Hf7": 1.969, "Hf4": 2.043}, "bond_angles_degrees": [141.5], "iao_charge": -0.35}], "new_bonds_angstrom": {"Hf4–H268": 2.04, "Hf7–H268": 1.97}, "largest_move_of_a_host_atom_angstrom": {"within 5 Å": 0.28, "beyond": 0.18}, "included_correction_for_periodic_images_eV": 0.05}, {"charge": "0", "net_spin_moment_mu_B": 1, "atoms": [{"atom": "H268", "bonds_angstrom": {"Hf4": 1.945, "Hf7": 1.959}, "bond_angles_degrees": [148.4], "iao_charge": -0.32}, {"atom": "Hf7", "bonds_angstrom": {"H268": 1.959, "O99": 2.06, "O125": 2.078, "O258": 2.137, "O103": 2.166, "O119": 2.187}, "iao_charge": 1.23, "iao_charge_in_the_clean_stack": 1.5}], "new_bonds_angstrom": {"Hf4–H268": 1.95, "Hf7–H268": 1.96}, "largest_move_of_a_host_atom_angstrom": {"within 5 Å": 0.28, "beyond": 0.14}, "hirshfeld_spins": {"Hf7": 0.5, "Hf2": 0.2}, "hyperfine_couplings_MHz": [{"atom": "Hf7", "isotope": "Hf-177", "isotropic": 167.3, "principal_values": [145.1, 161.3, 195.7]}, {"atom": "Hf2", "isotope": "Hf-177", "isotropic": 60.4, "principal_values": [48.5, 52.7, 80.0]}, {"atom": "O230", "isotope": "O-17", "isotropic": -21.3, "principal_values": [-25.7, -19.2, -19.1]}, {"atom": "O119", "isotope": "O-17", "isotropic": -10.5, "principal_values": [-19.8, -6.0, -5.6]}], "localised_orbitals": [{"eV": 0.14, "spin": "down", "filling": 1.0, "share_on_the_near_atoms": 0.57, "largest_shares": {"H268": 0.2, "O143": 0.12, "O204": 0.07}}, {"eV": 4.2, "spin": "up", "filling": 1.0, "share_on_the_near_atoms": 0.84, "largest_shares": {"Hf2": 0.14, "O119": 0.08}}], "included_correction_for_periodic_images_eV": 0.0}, {"charge": "−1", "net_spin_moment_mu_B": 0, "atoms": [{"atom": "H268", "bonds_angstrom": {"Hf7": 1.913, "Hf2": 2.035}, "bond_angles_degrees": [115.5], "iao_charge": -0.29}, {"atom": "Hf4", "bonds_angstrom": {"O203": 1.949, "O126": 2.034, "O209": 2.143, "O120": 2.216, "O101": 2.805, "Hf7": 3.229}, "iao_charge": 1.2, "iao_charge_in_the_clean_stack": 1.6}, {"atom": "O137", "bonds_angstrom": {"Si180": 1.608, "Hf10": 2.047}, "bond_angles_degrees": [144.3], "iao_charge": -0.88, "iao_charge_in_the_clean_stack": -0.87}], "new_bonds_angstrom": {"Hf2–H268": 2.04, "Hf7–H268": 1.91}, "broken_bonds_angstrom": {"Hf4–O137": 2.84}, "largest_move_of_a_host_atom_angstrom": {"within 5 Å": 0.35, "beyond": 0.19}, "localised_orbitals": [{"eV": 0.93, "spin": "both", "filling": 1.0, "share_on_the_near_atoms": 0.81, "largest_shares": {"O143": 0.2}}, {"eV": 4.06, "spin": "both", "filling": 1.0, "share_on_the_near_atoms": 0.83, "largest_shares": {"Hf4": 0.39, "Hf7": 0.27, "H268": 0.08}}], "included_correction_for_periodic_images_eV": 0.06}], "hydrogen's_vibrations_in_r²SCAN": {"charge": "+3", "stretches_with_only_that_bond's_atoms_moving_per_cm": [{"bond": "O143–H268", "length_angstrom": 0.971, "with_H": {"harmonic": 3661, "anharmonic_fundamental": 3465}, "with_D": {"harmonic": 2666, "anharmonic_fundamental": 2561}}], "harmonic_modes_of_its_H_with_all_other_atoms_held_per_cm": [519, 909, 3555], "their_zero_point_energy_eV": {"H": 0.309, "D": 0.219}}, "higher_forms_with_the_passivant": {"charge +3": {"r²SCAN": [{"eV_higher": 0.03, "net_spin_moment_mu_B": 0, "new_bonds_angstrom": {"Hf2–O96": 2.21, "Hf7–O143": 2.17, "O139–Si180": 1.98, "O143–H268": 0.97}, "broken_bonds_angstrom": {"Hf8–O143": 3.84}}, {"eV_higher": 0.62, "net_spin_moment_mu_B": 0, "new_bonds_angstrom": {"O207–H268": 0.97}}, {"eV_higher": 1.21, "net_spin_moment_mu_B": 0, "new_bonds_angstrom": {"O203–H268": 1.02}}, {"eV_higher": 1.44, "net_spin_moment_mu_B": 0, "new_bonds_angstrom": {"Hf7–O143": 2.01, "O99–H268": 0.97, "O139–Si180": 1.96}, "broken_bonds_angstrom": {"Hf8–O143": 3.8}}, {"eV_higher": 1.97, "net_spin_moment_mu_B": 0, "new_bonds_angstrom": {"O99–H268": 0.97}}]}, "charge +2": {"HSE06": [{"eV_higher": 0.16, "net_spin_moment_mu_B": 1, "new_bonds_angstrom": {"O143–H268": 0.97}}], "r²SCAN": [{"eV_higher": 0.17, "net_spin_moment_mu_B": 1, "new_bonds_angstrom": {"O143–H268": 0.97}}, {"eV_higher": 0.22, "net_spin_moment_mu_B": 1, "new_bonds_angstrom": {"O207–H268": 0.97}}, {"eV_higher": 0.28, "net_spin_moment_mu_B": 1, "new_bonds_angstrom": {"Hf2–O234": 2.45, "Hf7–O143": 2.0, "O203–H268": 1.0}, "broken_bonds_angstrom": {"Hf3–O234": 3.84, "Hf8–O143": 3.66}}, {"eV_higher": 0.58, "net_spin_moment_mu_B": 1, "new_bonds_angstrom": {"O203–H268": 0.99}}, {"eV_higher": 0.62, "net_spin_moment_mu_B": 1, "new_bonds_angstrom": {"O203–H268": 0.97}}, {"eV_higher": 1.53, "net_spin_moment_mu_B": 1, "new_bonds_angstrom": {"O99–H268": 0.97}}]}, "charge +1": {"r²SCAN": [{"eV_higher": 2.08, "net_spin_moment_mu_B": 0, "new_bonds_angstrom": {"O143–H268": 0.97}, "broken_bonds_angstrom": {"Hf4–O137": 2.83}}, {"eV_higher": 2.15, "net_spin_moment_mu_B": 0, "new_bonds_angstrom": {"O207–H268": 0.97}}, {"eV_higher": 2.43, "net_spin_moment_mu_B": 0, "new_bonds_angstrom": {"Hf7–O143": 2.03, "O143–H268": 0.97}, "broken_bonds_angstrom": {"Hf8–O143": 3.69}}, {"eV_higher": 2.54, "net_spin_moment_mu_B": 0, "new_bonds_angstrom": {"O203–H268": 0.98}}, {"eV_higher": 3.22, "net_spin_moment_mu_B": 0, "new_bonds_angstrom": {"O99–H268": 0.98}}]}, "charge 0": {"r²SCAN": [{"eV_higher": 0.17, "net_spin_moment_mu_B": 1, "new_bonds_angstrom": {"Hf2–H268": 2.13, "Hf7–H268": 1.89}}, {"eV_higher": 0.24, "net_spin_moment_mu_B": 1, "new_bonds_angstrom": {"Hf4–H268": 2.05, "Hf7–H268": 1.92}}, {"eV_higher": 0.31, "net_spin_moment_mu_B": 1, "new_bonds_angstrom": {"Hf4–H268": 2.01, "Hf7–H268": 1.94}}, {"eV_higher": 2.07, "net_spin_moment_mu_B": 1, "new_bonds_angstrom": {"O143–H268": 0.97}, "broken_bonds_angstrom": {"Hf4–O137": 2.88}}, {"eV_higher": 2.3, "net_spin_moment_mu_B": 1, "new_bonds_angstrom": {"O207–H268": 0.97}, "broken_bonds_angstrom": {"Hf4–O137": 2.9}}]}, "charge −1": {"r²SCAN": [{"eV_higher": 0.33, "net_spin_moment_mu_B": 0, "new_bonds_angstrom": {"Hf2–H268": 2.04, "Hf4–O99": 1.97, "Hf7–H268": 1.93}, "broken_bonds_angstrom": {"Hf13–O99": 3.2}}, {"eV_higher": 0.47, "net_spin_moment_mu_B": 0, "new_bonds_angstrom": {"Hf4–H268": 1.9, "Hf7–H268": 1.95}}, {"eV_higher": 2.81, "net_spin_moment_mu_B": 0, "new_bonds_angstrom": {"O207–H268": 0.97}, "broken_bonds_angstrom": {"Hf4–O101": 3.02, "Hf4–O137": 3.02}}]}}, "run_times": ["r²SCAN relaxation in our DFT code, 36 runs (266 to 268 atoms): 128 to 1,549 s each on 16 vCPUs (AMD EPYC, Intel Xeon, Intel Xeon 6975P-C).", "search of the defect's forms with the learned potential PET-MAD, 6 runs (266 to 268 atoms): 140 to 356 s each on 16 vCPUs (AMD EPYC, Intel Xeon).", "r²SCAN single point with a search for lower states in our DFT code, 9 runs (266 to 268 atoms): 174 to 1,209 s each on 32 vCPUs (AMD EPYC, Intel Xeon).", "r²SCAN rough single points on the proposed forms in our DFT code, 10 runs (266 to 268 atoms): 50 to 302 s each on 16 vCPUs (AMD EPYC, AMD EPYC 9755, Intel Xeon, Intel Xeon 6975P-C).", "relaxations with a learned potential, and not DFT, 27 runs (266 to 268 atoms): 4 to 17 s each on one shared H100.", "HSE06 relaxation in our DFT code, 4 runs (266 to 267 atoms): 409 to 1,098 s each on 32 vCPUs (AMD EPYC, Intel Xeon).", "HSE06 single point with a search for lower states in our DFT code, 8 runs (266 to 268 atoms): 56 to 216 s each on one H200.", "HSE06 relaxation in our DFT code, 9 runs (266 to 268 atoms): 20 to 41 s each on one H200.", "r²SCAN relaxation in our DFT code, 54 runs (266 to 267 atoms): 14 to 44 s each on one H100.", "r²SCAN single point with a search for lower states in our DFT code, 9 runs (266 to 267 atoms): 19 to 34 s each on one H100.", "HSE06 relaxation in our DFT code, 10 runs (266 to 267 atoms): 23 to 45 s each on one H100.", "HSE06 single point with a search for lower states in our DFT code, 8 runs (266 to 268 atoms): 61 to 79 s each on one H100.", "HISS single point with a search for lower states in our DFT code, 7 runs (266 to 267 atoms): 81 to 104 s each on one H100.", "HISS single point with a search for lower states in our DFT code, 4 runs (266 to 267 atoms): 89 to 279 s each on one H200.", "TASK single point with a search for lower states in our DFT code, 7 runs (266 to 267 atoms): 19 to 33 s each on one H100.", "TASK single point with a search for lower states in our DFT code (267 atoms): 20 s on one H200.", "TASK single point with a search for lower states in our DFT code, 3 runs (266 atoms): 346 to 822 s each on 32 vCPUs (AMD EPYC).", "r²SCAN displacements of hydrogen in our DFT code (267 atoms): 1,271 s on 16 vCPUs (AMD EPYC 9755)."]}